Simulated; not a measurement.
{"formula": "Bi2MnCl8", "space_group": "C2/m", "property": "orbital make-up of the electronic states", "method": {"name": "r²SCAN+U+rVV10 (U = 1.7 eV on Mn), with Löwdin's projections of the states", "program": "our DFT code", "known_error": "In our tests on eleven compounds of Cr to Ni, VASP's U, which acts on other orbitals than our DFT code's, gave the d states 1 to 9 points more of the valence edge, in one made the lowest empty state another band's, and moved the d states' centre up by up to 0.4 eV and the anion's p down by up to 0.6 in the five where those were compared, while another choice of orbitals often changes a share by 10 to 60% of itself."}, "notes": ["Our DFT code projects the states on free atoms' orbitals, made orthogonal by Löwdin's method, and our own script averages over energy, so counts and shares are approximate.", "A shell's centre is the mean energy of the middle 80% of its filled states, over all its element's atoms, and its marks are the means around their 10% and 90% points. Its count includes its share of the bonds, so a formally empty shell has one too.", "Energies are from the valence-band top, and states are counted down to −12 eV, or −17 for Bi 6s, Bi 6p and Cl 3p. A shell may have gaps between its marks, so its centre is a mean and needn't be a level. Weight in a distant band can pull a mark far out, and the centre too.", "The U lowers the filled states of the shell that it acts on and raises the empty ones, so these figures depend on its size.", "The shares of the highest filled and the lowest empty state are means over any states that are degenerate with them. Those within 0.3 eV can differ, since a flatter band nearby can outweigh that state.", "The rest of the states lies in shells that aren't named, such as most elements' outer s, or in no orbital, as between the atoms. Most metals' empty p shells aren't projected on, so their neighbours' counts and shares take in part of that weight.", "These states are calculated without spin–orbit coupling, which would split Bi 6p.", "The remaining notes are on the crystal's structure and ground state.", "In our tests on five chlorides and bromides, the gap in r²SCAN with a U was up to 1.5 eV too narrow.", "With spin–orbit coupling a gap in r²SCAN+U+rVV10 is usually too narrow, so it needn't be nearer the real one than the gap without.", "r²SCAN+U+rVV10 can choose the wrong magnetic order, or give one to a crystal that really has none."], "caution": "The crystal's structure or ground state is in some doubt; see the notes after the results.", "structure": {"cell": {"a": 19.57, "b": 3.89, "c": 7.309, "beta": 94.72}, "sites": [["Bi", "4i", 0.3447, 0, 0.6703], ["Mn", "2a", 0, 0, 0], ["Cl", "4i", 0.1029, 0, 0.5301], ["Cl", "4i", 0.129, 0, 0.0319], ["Cl", "4i", 0.2642, 0, 0.3157], ["Cl", "4i", 0.5087, 0, 0.2296]], "relaxed_in": "r²SCAN+U+rVV10 (U = 1.7 eV on Mn)", "starting_structure": "a calculated one from the Alexandria database"}, "values": {"filled_shells": {"Bi 6s": {"electrons_per_atom": 2.0, "centre_eV": -9.56, "lower_mark_eV": -12.7, "upper_mark_eV": -3.1}, "Bi 6p": {"electrons_per_atom": 1.8, "centre_eV": null, "lower_mark_eV": null, "upper_mark_eV": -2.6}, "Mn 3d": {"electrons_per_atom": 5.2, "centre_eV": -2.71, "lower_mark_eV": -4.1, "upper_mark_eV": -0.6}, "Cl 3p": {"electrons_per_atom": 5.5, "centre_eV": -2.32, "lower_mark_eV": -4.2, "upper_mark_eV": -1.1}}, "shares_within_0.3_eV_of_the_valence_band_top_percent": {"Cl 3p": 67, "Mn 3d": 31, "the rest": 1}, "shares_within_0.3_eV_of_the_conduction_band_bottom_percent": {"Bi 6p": 71, "Cl 3p": 16, "Mn 3d": 1, "the rest": 12}, "shares_of_the_highest_filled_state_percent": {"Cl 3p": 68, "Mn 3d": 30, "the rest": 1}, "shares_of_the_lowest_empty_state_percent": {"Bi 6p": 72, "Cl 3p": 13, "the rest": 15}, "other_spins_edge_below_the_valence_band_top_eV": 0.78, "other_spins_edge_above_the_conduction_band_bottom_eV": 0.03, "top_and_bottom_have_opposite_spins": false}, "ground_state": {"method": "r²SCAN+U+rVV10", "program": "our DFT code", "energy_above_hull_meV_per_atom": 15, "magnetic_order": "ferromagnetic", "kind_of_order_is_decided_in_this_method": false}, "notes_on_the_results": {"notes": ["Part of Bi 6p lies far down, among the s bands, which pull its lower mark down to −14.9 eV, and can pull its centre too, which comes out at −5.17 eV, so neither is given as a value.", "The remaining notes are on the crystal's structure and ground state.", "The crystal's relaxation moved far from the starting structure.", "The magnetic order is undecided, since the lowest states are too close to rank with confidence."]}, "run_times": {"this_property": ["Our DFT code, r²SCAN+U+rVV10 single point with density of states (11 atoms, 196 k-points, 1,800-point k-mesh for the density of states, spin-polarised): 2.6 min on 16 vCPUs (Intel Xeon)."]}}